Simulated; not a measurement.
{"formula": "AgCdGaTe3", "space_group": "Cm", "property": "Seebeck coefficient against doping and temperature", "of": {"carriers": "holes"}, "method": {"name": "Boltzmann equation at a constant relaxation time, on r²SCAN's bands with spin–orbit coupling and without rVV10", "program": "The DFT code and BoltzTraP2 26.3.1", "known_error": "In our tests on 18 doped crystals with gaps under 1 eV in r²SCAN, it missed 76 measured coefficients by 24 μV/K in the median, and nine in ten by under 100."}, "notes": ["BoltzTraP2 interpolated the bands from 512 k-points that symmetry leaves distinct, and misses further points near the edges by about 3 meV.", "The undoped values hang on the gap, and the coefficient above all on the assumption that electrons and holes have the same relaxation time. At 300 K they hold only for a perfect crystal, since a real one's defects can outnumber so few carriers.", "Each mass is that of one parabolic band with as many holes and the same conductivity or Seebeck coefficient. Those are of the holes alone, and count the undoped crystal's own among them.", "While one sign of carrier conducts, the coefficient depends on how the relaxation time changes with energy, and not on its length. The second set of values has scattering in proportion to the density of states, which in doped crystals missed measurements by more, nearly always falling short, and sometimes had the wrong sign.", "The highest power factor is sought among the dopings of 10¹⁷ to 10²¹ per cm³ that give the coefficient the carriers' own sign, and leave the Fermi level within 0.5 eV of the gap.", "Doping only moves the Fermi level in the static crystal's bands, which is crude at 10²¹ per cm³. Phonon drag and polarons are left out, and whether the crystal can be so doped or so heated isn't calculated.", "The remaining notes are on the crystal's structure and ground state.", "The ground state's two gaps alone don't show whether spin–orbit coupling has inverted the bands.", "r²SCAN+rVV10 puts Cu's and Ag's filled d levels too high, so such a compound's gap is typically 0.6 to 1.1 eV too narrow, and can close.", "With spin–orbit coupling a gap in r²SCAN+rVV10 is usually too narrow, unless the bands are inverted, so it needn't be nearer the real one than the gap without."], "caution": "Some of these results are doubtful; see the notes after them.", "values": {"net_doping_per_cm3": [1e+18, 1e+19, 1e+20, 1e+21], "seebeck_coefficient_microvolt_per_K": {"300 K": [395, 224, 107, 24], "600 K": [27, 321, 176, 48], "900 K": [-81, 124, 217, 71]}, "seebeck_coefficient_with_scattering_by_density_of_states_microvolt_per_K": {"300 K": [246, 99, 34, 7], "600 K": [-218, -8, 83, 16], "900 K": [-139, -156, 58, 29]}, "seebeck_coefficient_by_axis_microvolt_per_K": {"best conducting": {"300 K": [396, 223, 106, 21], "600 K": [132, 329, 174, 45], "900 K": [-31, 179, 215, 68]}, "second": {"300 K": [411, 242, 115, 24], "600 K": [-57, 320, 184, 43], "900 K": [-103, 85, 220, 61]}, "third": {"300 K": [319, 164, 51, 82], "600 K": [-285, 94, 167, 133], "900 K": [-246, -214, 231, 168]}}, "conductivity_over_relaxation_time_1e18_per_ohm_m_s": {"300 K": [0.099, 0.88, 6.3, 37], "600 K": [0.23, 0.67, 5.5, 36], "900 K": [1.0, 1.0, 4.9, 34]}, "conductivity_over_relaxation_time_by_axis_1e18_per_ohm_m_s": {"best conducting": {"300 K": [0.24, 2.1, 15, 83], "600 K": [0.42, 1.6, 13, 81], "900 K": [1.8, 2.1, 12, 77]}, "second": {"300 K": [0.046, 0.42, 3.5, 23], "600 K": [0.16, 0.36, 3.1, 22], "900 K": [0.71, 0.64, 2.9, 20]}, "third": {"300 K": [0.011, 0.082, 0.31, 4.0], "600 K": [0.1, 0.057, 0.28, 4.4], "900 K": [0.46, 0.27, 0.33, 5.0]}}, "undoped_seebeck_coefficient_microvolt_per_K": {"300 K": -205, "600 K": -122, "900 K": -103}, "undoped_seebeck_coefficient_with_scattering_by_density_of_states_microvolt_per_K": {"300 K": -388, "600 K": -196, "900 K": -134}, "undoped_seebeck_coefficient_by_axis_microvolt_per_K": {"best conducting": {"300 K": -68, "600 K": -43, "900 K": -58}, "second": {"300 K": -311, "600 K": -173, "900 K": -120}, "third": {"300 K": -426, "600 K": -279, "900 K": -245}}, "undoped_conductivity_over_relaxation_time_1e18_per_ohm_m_s": {"300 K": 0.01, "600 K": 0.27, "900 K": 1.0}, "undoped_conductivity_over_relaxation_time_by_axis_1e18_per_ohm_m_s": {"best conducting": {"300 K": 0.016, "600 K": 0.44, "900 K": 1.9}, "second": {"300 K": 0.008, "600 K": 0.21, "900 K": 0.74}, "third": {"300 K": 0.0064, "600 K": 0.16, "900 K": 0.5}}, "undoped_carriers_of_each_sign_per_cm3": {"300 K": 2.3e+16, "600 K": 8.9e+17, "900 K": 5.3e+18}, "fermi_level_below_the_valence_band_top_eV": {"300 K": [-0.04, 0.02, 0.12, 0.38], "600 K": [-0.15, -0.05, 0.09, 0.37], "900 K": [-0.2, -0.14, 0.04, 0.35]}, "conductivity_mass_in_electron_masses": {"300 K": [0.29, 0.32, 0.45, 0.77], "600 K": [0.43, 0.44, 0.51, 0.79], "900 K": [0.53, 0.53, 0.58, 0.83]}, "seebeck_mass_in_electron_masses": {"300 K": [0.47, 0.55, 0.84, 0.8], "600 K": [0.73, 0.74, 0.83, 0.81], "900 K": [0.81, 0.81, 0.84, 0.82]}, "highest_power_factor_over_relaxation_time_1e10_W_per_m_K2_s": {"300 K": 7.2, "600 K": 18, "900 K": 27}, "doping_at_that_power_factor_per_cm3": {"300 K": 1e+20, "600 K": 2e+20, "900 K": 2e+20}, "seebeck_coefficient_at_that_power_factor_microvolt_per_K": {"300 K": 105, "600 K": 148, "900 K": 157}, "gap_of_these_bands_eV": 0.22}, "structure": {"cell": {"a": 14.825, "b": 4.427, "c": 6.43, "beta": 115.76}, "sites": [["Ag", "2a", 0, 0, 0], ["Cd", "2a", 0.3273, 0, 0.3238], ["Ga", "2a", 0.6592, 0, 0.6402], ["Te", "2a", 0.1593, 0, 0.8831], ["Te", "2a", 0.5006, 0, 0.2534], ["Te", "2a", 0.8247, 0, 0.59]], "relaxed_in": "r²SCAN+rVV10", "starting_structure": "a calculated one, made by putting other elements into a structure from the Materials Project or the Crystallography Open Database and relaxing it with the learned potential PET-OMat"}, "ground_state": {"method": "r²SCAN+rVV10", "program": "dft", "energy_above_hull_meV_per_atom": 22, "magnetic_order": "none"}, "notes_on_the_results": {"notes": ["The undoped crystal's own electrons and holes change the coefficient by 10 μV/K or more up to 10¹⁹ per cm³ at 600 K and up to 10¹⁹ at 900 K, and the second set's often at heavier doping and lower temperature too. Those values, of which some even have their sign reversed, hang on the gap, and on giving electrons and holes the same relaxation time. r²SCAN usually makes a gap too narrow. HSE06 gives these bands a gap of 0.61 eV.", "The bands have a gap of 0.22 eV, against a gap of 0.32 eV without spin–orbit coupling.", "Within 0.3 eV of their top, the valence bands have maxima at Γ (one valley).", "The values without an axis are for grains of all orientations side by side. In so low a symmetry the axes are the conductivity's principal ones, which are found anew at each doping and temperature. It can conduct under 5% as well along the third as it does at best, so the coefficient there is of little use, and a few carriers of the other sign can set it."]}, "run_times": {"this_property": ["r²SCAN single point, 2 runs (6 atoms): 13 s (48 k-points) and 14 s (192 k-points) on 4 vCPUs.", "r²SCAN single point with band energies, 2 runs (6 atoms, 135 k-points): 15 s (bands at 16 k-points) and 41 s (bands at 164 k-points) on 4 vCPUs (Intel Xeon 6975P-C).", "r²SCAN+SOC single point with band energies, 4 runs (6 atoms, 120 k-points): from 30 s (bands at 60 k-points) to 55 s (bands at 213 k-points) on 16 vCPUs (AMD EPYC), summing to 2.7 min.", "BoltzTraP2, band interpolation and Boltzmann transport (6 atoms, 8 bands, 512 irreducible k-points): 26 s on 4 vCPUs (AMD EPYC).", "BoltzTraP2, band interpolation and search for valleys (6 atoms, 8 bands, 512 irreducible k-points): 27 s on 4 vCPUs (AMD EPYC).", "Together these used 52 vCPU-minutes."]}}